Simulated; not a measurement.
{"formula": "Ba2VO(PO4)2", "space_group": "C2/c", "property": "magnetic ground state among collinear orders", "method": {"name": "r²SCAN+U (U = 1 eV on V)", "program": "dft", "known_error": "On oxides and halides with a U in our tests, it told rightly whether a magnet has a net moment or is an antiferromagnet in 158 of 184, missed measured ordered moments by 0.3 μB on average, and gave an order to 10 of 11 that really have none. Its competing phases and elements may have used one too. Put on one zero, their energies agreed within 0.13 meV per atom in nine of ten, but about one magnetic run in fifty ended in another state."}, "notes": ["The moments are spins alone, and a site's is that within a sphere whose radius is about 0.4 of its atom's shortest bond.", "A label such as O1 counts that element's sites, in the structure's order.", "A measured crystal that otherwise matches it is reported with a distortion to a lower symmetry, which the calculated one lacks.", "A U can give moments to a compound with one d electron that really has none, as it does the metal SrVO₃, and VO₂, whose ions really pair."], "caution": "Some of these results are doubtful; see the notes after them.", "structure": {"cell": {"a": 17.633, "b": 5.483, "c": 9.453, "beta": 110.28}, "sites": [["Ba", "8f", 0.1628, 0.0183, 0.3271], ["V", "4e", 0, 0.5655, 0.25], ["P", "8f", 0.1306, 0.4688, 0.5743], ["O", "4e", 0, 0.8626, 0.25], ["O", "8f", 0.0556, 0.401, 0.4351], ["O", "8f", 0.1037, 0.4868, 0.7149], ["O", "8f", 0.1694, 0.29, 0.0582], ["O", "8f", 0.1909, 0.2572, 0.6016]], "relaxed_in": "r²SCAN+U (U = 1 eV on V)", "starting_structure": "a calculated one from the Materials Project"}, "values": {"magnetic_order": "ferromagnetic", "kind_of_order_is_decided_in_this_method": false, "net_moment_μB_per_formula_unit": 1.0, "magnetisation_T": 0.054, "site_moments_μB": {"V": 0.71, "O1": -0.09}, "list_of_orders": [{"order": "parallel spins", "energy_meV_per_magnetic_atom": 0}, {"order": "spins opposed in none of the V–V pairs at 4.78 Å, none at 5.48 Å and all at 8.68 Å", "energy_meV_per_magnetic_atom": 0.0}, {"order": "spins opposed in none of the V–V pairs at 4.78 Å, all at 5.48 Å and half at 8.68 Å", "energy_meV_per_magnetic_atom": 0.0}, {"order": "spins opposed in half of the V–V pairs at 4.78 Å, all at 5.48 Å and none at 8.68 Å", "energy_meV_per_magnetic_atom": 0.2}, {"order": "spins opposed in all of the V–V pairs at 4.78 Å, none at 5.48 Å and all at 8.68 Å", "energy_meV_per_magnetic_atom": 0.4}]}, "ground_state": {"method": "r²SCAN+U", "program": "dft", "energy_above_hull_meV_per_atom": 0}, "notes_on_the_results": {"notes": ["By their coarse meshes of k-points, the list's energies can be several meV off.", "The lowest orders that were compared lie within 1 meV per magnetic atom of each other, so in this method the crystal would order only below about 10 K, if at all, unless other pairs of spins couple more strongly.", "The magnetic order is undecided, since the lowest states are too close to rank with confidence. One of them has opposed spins and no net moment, and the values are for another.", "This is the lowest state found from ten collinear starts. The list's distances and energies, per V, are from rougher runs with fewer k-points, on the structure relaxed from parallel spins. With the full k-points, and relaxed only where that promised a gain, the best other state lies within 0.1 meV per V of it. In the rougher runs, an opposed order at +0.4 meV per V has a gap in r²SCAN+U that is 0.10 eV wider than parallel spins'. The list leaves out further states, from +0.2 up.", "The electrons with a U may settle in several states, and this is the lowest that a search found in this cell."]}}